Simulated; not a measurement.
{"formula": "Cs2MnI2Br4", "space_group": "I4/mmm", "property": "orbital make-up of the electronic states", "method": {"name": "r²SCAN+U+rVV10 (U = 1.7 eV on Mn), with Löwdin's projections of the states", "program": "our DFT code", "known_error": "In our tests on eleven compounds of Cr to Ni, VASP's U, which acts on other orbitals than our DFT code's, gave the d states 1 to 9 points more of the valence edge, in one made the lowest empty state another band's, and moved the d states' centre up by up to 0.4 eV and the anion's p down by up to 0.6 in the five where those were compared, while another choice of orbitals often changes a share by 10 to 60% of itself."}, "notes": ["Our DFT code projects the states on free atoms' orbitals, made orthogonal by Löwdin's method, and our own script averages over energy, so counts and shares are approximate.", "A shell's centre is the mean energy of the middle 80% of its filled states, over all its element's atoms, and its marks are the means around their 10% and 90% points. Its count includes its share of the bonds, so a formally empty shell has one too.", "Energies are from the valence-band top, and states are counted down to −12 eV, or −17 for Cs 5p, I 5p and Br 4p. A shell may have gaps between its marks, so its centre is a mean and needn't be a level. Weight in a distant band can pull a mark far out, and the centre too.", "The U lowers the filled states of the shell that it acts on and raises the empty ones, so these figures depend on its size.", "The shares of the highest filled and the lowest empty state are means over any states that are degenerate with them. Those within 0.3 eV can differ, since a flatter band nearby can outweigh that state.", "The rest of the states lies in shells that aren't named, such as most elements' outer s, or in no orbital, as between the atoms. Most metals' empty p shells aren't projected on, so their neighbours' counts and shares take in part of that weight.", "The empty d shell of Cs isn't projected on, so the other atoms' shares take in part of that weight.", "These states are calculated without spin–orbit coupling, which would split Br 4p, Cs 5p and I 5p, and could mix or swap the make-up of the band edges.", "The remaining notes are on the crystal's structure and ground state.", "In our tests on five chlorides and bromides, the gap in r²SCAN with a U was up to 1.5 eV too narrow.", "With spin–orbit coupling a gap in r²SCAN+U+rVV10 is usually too narrow, so it needn't be nearer the real one than the gap without.", "r²SCAN+U+rVV10 can choose the wrong magnetic order, or give one to a crystal that really has none."], "caution": "The crystal's structure or ground state is in some doubt; see the notes after the results.", "structure": {"cell": {"a": 8.299, "c": 9.237}, "sites": [["Cs", "4d", 0, 0.5, 0.25], ["Mn", "2a", 0, 0, 0], ["I", "4e", 0, 0, 0.3234], ["Br", "8h", 0.2097, 0.2097, 0]], "relaxed_in": "r²SCAN+U+rVV10 (U = 1.7 eV on Mn)", "starting_structure": "a calculated one from the Alexandria database"}, "values": {"filled_shells": {"Cs 5p": {"electrons_per_atom": 6.0, "centre_eV": -7.4, "lower_mark_eV": -7.6, "upper_mark_eV": -7.3}, "Mn 3d": {"electrons_per_atom": 5.2, "centre_eV": -4.18, "lower_mark_eV": -4.8, "upper_mark_eV": -2.0}, "I 5p": {"electrons_per_atom": 5.3, "centre_eV": -1.32, "lower_mark_eV": -3.5, "upper_mark_eV": -0.4}, "Br 4p": {"electrons_per_atom": 5.5, "centre_eV": -2.21, "lower_mark_eV": -3.9, "upper_mark_eV": -1.0}}, "shares_within_0.3_eV_of_the_valence_band_top_percent": {"I 5p": 73, "Br 4p": 25, "Mn 3d": 1, "the rest": 1}, "shares_within_0.3_eV_of_the_conduction_band_bottom_percent": {"Br 4p": 47, "I 5p": 32, "Mn 3d": 18, "the rest": 3}, "shares_of_the_highest_filled_state_percent": {"I 5p": 73, "Br 4p": 27}, "shares_of_the_lowest_empty_state_percent": {"I 5p": 85, "Br 4p": 9, "the rest": 6}, "other_spins_edge_below_the_valence_band_top_eV": 0.02, "other_spins_edge_above_the_conduction_band_bottom_eV": 2.63, "top_and_bottom_have_opposite_spins": false}, "ground_state": {"method": "r²SCAN+U+rVV10", "program": "our DFT code", "energy_above_hull_meV_per_atom": 109, "magnetic_order": "ferromagnetic"}, "notes_on_the_results": {"notes": ["The highest energy at which Cs 5p holds most of the states is −7.23 eV, and the next band begins 2.30 eV above that.", "The remaining notes are on the crystal's structure and ground state.", "The crystal's relaxation moved far from the starting structure.", "The electrons with a U may settle in several states, and this is the lowest that a search found in this cell."]}, "run_times": {"this_property": ["Our DFT code, r²SCAN+U+rVV10 single point with density of states (9 atoms, 5×5×5 k-mesh, 10×10×10 k-mesh for the density of states, spin-polarised): 55 s on 16 vCPUs (Intel Xeon)."]}}